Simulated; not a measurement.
{"formula": "Mg2PdF8", "space_group": "C2/m", "property": "elastic stiffness", "method": {"name": "r²SCAN, from the stresses under strains of about 1% with the atoms relaxed, at 0 K", "program": "dft", "known_error": "In our tests of r²SCAN on semiconductors and insulators without moments, the bulk modulus was typically 6% from the measured one (167 crystals), and the shear modulus 4%, mostly too high (57)."}, "notes": ["The constants are the independent ones, in Voigt's notation, with x along a and y in the plane of a and b.", "The first three moduli are a polycrystal's, as Hill's means of Reuss's and Voigt's bounds, and they give the sound speeds and the Debye temperature. The hydrostatic bulk modulus is a single crystal's, in the limit of zero pressure. The minimum conductivity is Cahill's estimate of what vibrations alone would carry in the same solid fully disordered, at high temperature, and isn't the crystal's.", "An elastically stable crystal can still have unstable vibrations.", "The remaining notes are on the crystal's structure and ground state.", "In our tests on compounds of Rh, Ir, Pd, Pt or Au with oxygen or a halogen, the gap in r²SCAN was typically 30 to 50% narrower than HSE06's, which may itself be too wide."], "structure": {"cell": {"a": 9.241, "b": 6.746, "c": 4.086, "beta": 91.62}, "sites": [["Mg", "4i", 0.3802, 0, 0.2372], ["Pd", "2a", 0, 0, 0], ["F", "4i", 0.1707, 0, 0.2739], ["F", "4i", 0.4044, 0, 0.7397], ["F", "8j", 0.1004, 0.2038, 0.7707]], "relaxed_in": "r²SCAN", "starting_structure": "a calculated one from the Alexandria database"}, "values": {"bulk_modulus_GPa": 78.5, "shear_modulus_GPa": 31.9, "young_modulus_GPa": 84.3, "poisson_ratio": 0.32, "elastically_stable": true, "elastic_constants_GPa": {"C11": 136, "C12": 34.7, "C13": 51.7, "C22": 176, "C23": 45.1, "C33": 134, "C44": 31.7, "C55": 18.9, "C66": 23.2, "C15": 12.2, "C25": -6.0, "C35": -3.0, "C46": -5.1}, "density_g_per_cm3": 4.01, "hydrostatic_bulk_modulus_GPa": 78.1, "bulk_modulus_bounds_GPa": [78.1, 78.9], "shear_modulus_bounds_GPa": [28.1, 35.8], "universal_anisotropy_index": 1.4, "bulk_over_shear_modulus": 2.46, "young_moduli_along_x_y_z_GPa": [104, 156, 107], "linear_compressibilities_along_x_y_z_per_TPa": [4.92, 3.55, 4.33], "longitudinal_sound_speed_km_per_s": 5.5, "transverse_sound_speed_km_per_s": 2.82, "mean_sound_speed_km_per_s": 3.16, "debye_temperature_K": 416, "minimum_lattice_thermal_conductivity_W_per_m_K": 1.2}, "ground_state": {"method": "r²SCAN", "program": "dft", "energy_above_hull_meV_per_atom": 70, "magnetic_order": "none"}, "run_times": {"this_property": ["r²SCAN relaxation in a fixed cell for the elastic constants, 9 runs (11 atoms, 147 k-points): from 6 s (2 steps) to 21 s (4 steps) on 16 vCPUs (Intel Xeon), summing to 2.0 min."]}}